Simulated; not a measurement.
{"formula": "EuCuTeO6", "space_group": "P-31c", "property": "Bader charges", "method": {"name": "r²SCAN, with Bader's analysis of the density", "program": "our DFT code", "known_error": "In our tests on over 100 crystals, our DFT code's and VASP's mean charges of an element differed by 0.01 e in the median, and by about 0.3 e at most, in perchlorates, where our DFT code's match a calculation with all the electrons."}, "notes": ["A Bader charge is not an oxidation state: in a salt it's usually smaller, and in an alloy it also counts how the atoms share the space.", "Our own script averages the atoms' charges, and gives any maximum of the density on a bond between two like atoms of a non-metal or metalloid to those atoms.", "The values leave out spin–orbit coupling.", "The remaining notes are on the crystal's structure and ground state.", "r²SCAN puts Eu's filled 4f levels too high, which narrows the gap of a compound of divalent Eu or closes it, and its volume can be 5% too small. It also binds trivalent Eu too weakly, by about 0.6 eV for each Eu atom beyond its usual error, in our test against measurement.", "Beside the open 4f shell of trivalent Ce, Eu or Yb, the gap in r²SCAN usually opens at the 4f levels, and was 4 to 8 times too narrow in our tests on five oxides.", "r²SCAN can choose the wrong magnetic order, or give one to a crystal that really has none."], "caution": "The crystal's structure or ground state is in some doubt; see the notes after the results.", "values": {"mean_charges_e": {"Eu": 2.22, "Cu": 1.49, "Te": 3.44, "O": -1.19}, "mean_basin_volumes_Å3": {"Eu": 15.8, "Cu": 7.5, "Te": 8.4, "O": 13.6}}, "structure": {"cell": {"a": 5.1, "c": 10.071}, "sites": [["Eu", "2b", 0, 0, 0], ["Cu", "2c", "1/3", "2/3", 0.25], ["Te", "2d", "2/3", "1/3", 0.25], ["O", "12i", 0.0079, 0.3708, 0.6423]], "relaxed_in": "r²SCAN", "starting_structure": "a guess, made by putting other elements into another crystal's structure, and relaxing or resizing it with learned potentials"}, "ground_state": {"method": "r²SCAN", "program": "our DFT code", "energy_above_hull_meV_per_atom": 0, "magnetic_order": "antiferromagnetic"}, "notes_on_the_results": {"notes": ["The remaining notes are on the crystal's structure and ground state.", "Its Eu has a moment of about 6 μB, which marks it as trivalent, or nearly so. The real trivalent ion has no moment in its ground state, since its orbital moment, which is left out here, cancels its spin. r²SCAN also puts its one empty majority-spin 4f level at or just above the Fermi level, which closes any real gap or makes it far too narrow.", "In its magnetic order, a distortion strains the crystal by up to 0.3% and shifts atoms by up to 0.02 Å, which is averaged out in the structure that is given.", "The ground state's band edges weren't searched for again with spin–orbit coupling, so its gap with that may be too wide."]}, "run_times": {"this_property": ["Our DFT code, r²SCAN single point with Bader charges (36 atoms, 90 k-points, spin-polarised): 3.0 min on 16 vCPUs (Intel Xeon)."]}}